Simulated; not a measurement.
{"property": "how strain changes a hop's barrier", "host": "polar Hf0.5Zr0.5O2 with its cations ordered", "formula": "HfZrO4", "defect": "an interstitial Cu", "symbol": "Cu_i", "method": "Plane-wave PAW DFT, in a supercell of 144 sites with one k-point away from Γ, Gaussian smearing of 0.01 eV and no symmetry, at 0 K and without vibrations, dispersion or spin–orbit coupling. The starts are the lowest form and the highest saddle of the lowest path for long-range travel that a search with elastic bands had found in r²SCAN, without strain and with an older build. r²SCAN relaxed the atoms to 0.005 eV/Å without strain, and to 0.01 at each strain of the series. The saddle, to twice those forces, came from a minimum-mode search that tested its curvature and order once but not its ends, and was mostly followed by relaxations across that mode and our own Newton steps along it. HSE06 and PBEsol each moved the atoms again, without strain. Each method has its own lattice and elastic constants, and its cutoff's middle is 570 eV in r²SCAN, 510 eV in HSE06 and 510 eV in PBEsol. Each relaxed cell was searched for lower electronic states, with an open shell's net spin held. A strained one starts from the unstrained structure and magnetic order, so another form may come lower under strain. Dipoles come from the stress less the perfect supercell's, averaged over the defect's own symmetry. Charged formation energies have Kumagai and Oba's correction, with r²SCAN's static permittivity and its slope in the strain. Their dipoles take the band edge's own slope, in place of the program's estimated offset. A barrier is a plain difference of energies.", "known_error": "This kind missed its check against measurements. The main methods missed five measured migration volumes, all small, by 93% of their mean size on average. Only one was in a host with a gap, germanium, where r²SCAN has the right sign but over twice the size. No saddle's anisotropy was checked. A migration volume can depend on the supercell's size, mostly in oxides and Ge. In r²SCAN a larger supercell changed 13 of 77 migration volumes by over 10% and 0.5 Å³, with a median of 19% among those. Ten of them were among the 32 in oxides, and two among the five in Ge.", "definitions": "Strain and stress are positive in tension. The conventional cell's a lies along x and its b in the plane of x and y, and tensors are listed as xx, yy, zz, yz, xz and xy. The elastic dipole is minus the formation energy's slope in the strain, with the atoms' chemical potentials fixed. The relaxation volume is that energy's slope in the pressure, where 1 Å³ is 6.24 meV/GPa. It's the crystal's change of volume at a fixed number of sites. An atom's listed neighbours are only its nearest, and may leave out bonds that are over about a tenth longer. A charged defect's values depend on where its electrons go, and have the Fermi level tied to the valence band's top unless they name the conduction band. Where a strain splits either edge, dipoles and slopes take its mean. The barrier is the saddle's energy over the lowest form's, which needn't lie beside it, and leaves out the defect's formation. The migration dipole is the saddle's less the mean over the lowest form's orientations, and a positive migration volume means that pressure raises the barrier. Under biaxial strain the crystal is a film on the named plane with a free face, and under uniaxial stress a bar along the named direction with free sides, both by linear elasticity.", "notes": ["Another saddle on the path lay within 0.15 eV of this one, and could become the highest under strain.", "Another form lay within 0.15 eV of the lowest, and could fall below it under strain.", "This charge needn't be the stable one at a given Fermi level.", "Without strain, one such path runs only along one line, or any equivalent one, and the search found none as low that spreads further.", "All the methods share a supercell and k-point that needn't have the host's symmetry. Where an unpaired electron has nearly equal orbitals to choose from, that can pick one or turn the dipole."], "host_crystal": {"space_group": "Pc", "a_b_c_Å": {"r²SCAN": [5.265, 5.051, 5.078], "HSE06": [5.256, 5.046, 5.072], "PBEsol": [5.242, 5.034, 5.056]}, "β_in_r²SCAN_degrees": 90.2, "volume_per_atom_Å3": {"r²SCAN": 11.25, "HSE06": 11.21, "PBEsol": 11.12}, "bulk_modulus_GPa": {"r²SCAN": 214, "HSE06": 215, "PBEsol": 215}, "elastic_constants_in_r²SCAN_GPa": {"C11": 374, "C12": 143, "C13": 108, "C15": -1, "C22": 404, "C23": 130, "C25": 3, "C33": 395, "C35": 2, "C44": 92, "C46": -2, "C55": 89, "C66": 130}, "band_gap_eV": {"r²SCAN": 4.47, "HSE06": 5.63, "PBEsol": 3.93}, "gap_under_pressure_meV_per_GPa": {"r²SCAN": 13.0, "HSE06": 10.9, "PBEsol": 14.0}}, "lowest_form": {"charge": 2, "net_spin_μB": 1, "structure_in_r²SCAN": {"point_group_within_0.04_Å": "1", "in_words": "One Cu lies between the sites, with 4 O at 1.85 to 1.97 Å, 1 O at 2.17 Å, 2 Hf at 2.54 to 2.67 Å and 1 Zr at 2.65 Å. The largest moments, in μB, are 0.57 on Cu, 0.11 on O, 0.10 on O and 0.10 on O.", "nearest_atoms_Å": ["Cu 0.00 0.00 0.00", "O -1.31 -0.85 -0.99", "O 0.94 1.25 1.04", "O 0.60 1.21 -1.42", "O 0.06 -1.32 1.46", "O 1.40 -1.41 -0.89", "Hf 2.51 0.27 -0.22", "Zr -0.80 0.29 2.51", "Hf -0.39 -2.63 -0.26"]}, "Bader_charges_and_volumes_in_r²SCAN": "Cu +1.03 e and 7.9 Å³; the perfect host's Hf +2.73 e and 9.8 Å³; the perfect host's O -1.36 e and 12.0 Å³; the perfect host's Zr +2.70 e and 9.9 Å³", "elastic_dipole_eV": {"r²SCAN": [22.4, 10.5, 10.8, 0.4, -1.6, -0.5], "HSE06": [23.9, 10.8, 11.8, 0.0, -1.9, -0.5], "PBEsol": [20.3, 9.7, 9.7, 0.6, -1.6, -0.5]}, "relaxation_volume_Å3": {"r²SCAN": 11.1, "HSE06": 12.0, "PBEsol": 9.9}, "relaxation_volume_with_the_Fermi_level_at_the_conduction_band_Å3": {"r²SCAN": 15.3, "HSE06": 15.5, "PBEsol": 14.3}}, "saddle": {"charge": 2, "net_spin_μB": 1, "structure_in_r²SCAN": {"point_group_within_0.04_Å": "1", "in_words": "One Cu lies between the sites, with 3 O at 1.76 to 1.88 Å, 1 Hf at 2.43 Å and 1 Zr at 2.47 Å. The host's other largest moves are Zr by 0.45 Å, Hf by 0.38 Å, O by 0.37 Å and O by 0.34 Å. The largest moments, in μB, are 0.48 on Cu, 0.20 on O and 0.10 on O.", "nearest_atoms_Å": ["Cu 0.00 0.00 0.00", "O -0.96 1.34 0.63", "O 0.22 -1.75 -0.32", "O 1.78 0.45 0.39", "Hf 1.61 -0.70 -1.69", "Zr -1.95 -0.56 1.41"]}, "Bader_charges_and_volumes_in_r²SCAN": "Cu +0.93 e and 9.2 Å³", "elastic_dipole_eV": {"r²SCAN": [26.2, 13.3, 14.3, 5.2, -8.1, -2.0], "HSE06": [26.9, 13.0, 14.8, 5.4, -9.6, -2.7], "PBEsol": [23.5, 11.7, 12.2, 4.6, -6.6, -1.9]}, "relaxation_volume_Å3": {"r²SCAN": 13.7, "HSE06": 14.2, "PBEsol": 11.8}, "relaxation_volume_with_the_Fermi_level_at_the_conduction_band_Å3": {"r²SCAN": 17.9, "HSE06": 17.7, "PBEsol": 16.3}}, "hop": {"largest_moves_between_its_ends": "Cu by (1.5, 0.0, 2.5) Å", "barrier_eV": {"r²SCAN": 1.92, "HSE06": 2.06, "PBEsol": 1.76}, "migration_dipole_eV": {"r²SCAN": [3.8, 2.7, 3.5, 5.2, -6.6, -2.0], "HSE06": [3.0, 2.2, 2.9, 5.4, -7.7, -2.7], "PBEsol": [3.2, 2.0, 2.5, 4.6, -5.1, -1.9]}, "migration_volume_Å3": {"r²SCAN": 2.6, "HSE06": 2.2, "PBEsol": 2.0}, "slopes_of_the_barrier": {"meV_per_%_of_biaxial_strain": {"(0 0 1)": {"r²SCAN": -44, "HSE06": -36, "PBEsol": -35}}, "meV_per_%_of_strain_under_uniaxial_stress": {"[1 0 0]": {"r²SCAN": -22, "HSE06": -18, "PBEsol": -20}}}, "classical_rates_with_an_assumed_prefactor_of_1e13_per_s": {"at_400_°C": {"log10_of_hops_per_s": {"r²SCAN": -1.4, "HSE06": -2.4, "PBEsol": -0.2}, "factor_at_1_GPa_of_pressure": {"r²SCAN": 0.76, "HSE06": 0.79, "PBEsol": 0.81}, "range_of_the_methods_in_decades": 2.3}}}, "agreement_of_the_methods": "Each of the defect's volumes and slopes has 3 methods. Of the 7 that aren't close to zero, they agree on every sign, and their range is a median 17% of the largest size.", "series_in_r²SCAN": {"hydrostatic_pressure": {"volume_change_%": [-1.5, 0.0, 1.5], "pressure_GPa": [3.35, 0.0, -3.07], "lowest_form": {"mean_distance_from_Cu_to_its_4_nearest_O_Å": [1.911, 1.917, 1.924]}, "saddle": {"mean_distance_from_Cu_to_its_3_nearest_O_Å": [1.798, 1.813, 1.836]}, "barrier_eV": [1.976, 1.92, 1.875]}, "biaxial_strain_on_(0 0 1)": {"strain_%": [-2.0, -1.0, 0.0, 1.0, 2.0], "stress_GPa": [-10.07, -4.84, 0.0, 4.34, 8.03], "volume_change_per_unit_strain": 1.4, "lowest_form": {"mean_distance_from_Cu_to_its_4_nearest_O_Å": [1.91, 1.913, 1.917, 1.923, 1.931]}, "saddle": {"mean_distance_from_Cu_to_its_3_nearest_O_Å": [1.783, 1.795, 1.813, 1.839, 1.868]}, "barrier_eV": [2.025, 1.97, 1.92, 1.885, 1.868]}, "uniaxial_stress_along_[1 0 0]": {"strain_%": [-1.0, 0.0, 1.0], "stress_GPa": [-3.23, 0.0, 3.01], "volume_change_per_unit_strain": 0.53, "lowest_form": {"mean_distance_from_Cu_to_its_4_nearest_O_Å": [1.917, 1.917, 1.917]}, "saddle": {"mean_distance_from_Cu_to_its_3_nearest_O_Å": [1.801, 1.813, 1.827]}, "barrier_eV": [1.944, 1.92, 1.903]}}, "run_times": ["r²SCAN relaxation and search for lower states of the perfect supercell, in the DFT code (144 atoms): 185 s on 8 vCPUs (AMD EPYC).", "r²SCAN relaxation and search for lower states, in the DFT code (145 atoms): 382 s on 8 vCPUs (AMD EPYC).", "r²SCAN relaxations and searches for lower states under strain of the perfect supercell, in the DFT code, 3 runs (144 atoms): 378 to 863 s each on 8 vCPUs (AMD EPYC).", "r²SCAN relaxations and searches for lower states under strain, in the DFT code (145 atoms): 3,414 s on 8 vCPUs (AMD EPYC).", "r²SCAN saddle search and search for lower states, in the DFT code (145 atoms): 1,882 s on 8 vCPUs (AMD EPYC).", "r²SCAN saddle searches and searches for lower states under strain, in the DFT code (145 atoms): 8,138 s on 8 vCPUs (AMD EPYC).", "HSE06 relaxation and search for lower states of the perfect supercell, in the DFT code (144 atoms): 38 s on one H100.", "HSE06 relaxation and search for lower states, in the DFT code (145 atoms): 46 s on one H200.", "HSE06 saddle search and search for lower states, in the DFT code (145 atoms): 50 s on one H200.", "PBEsol relaxation and search for lower states of the perfect supercell, in the DFT code (144 atoms): 92 s on 8 vCPUs (AMD EPYC).", "PBEsol relaxation and search for lower states, in the DFT code (145 atoms): 219 s on 8 vCPUs (AMD EPYC).", "PBEsol saddle search and search for lower states, in the DFT code (145 atoms): 301 s on 8 vCPUs (AMD EPYC)."]}